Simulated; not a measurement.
{"formula": "YbOsB2", "space_group": "Pnma", "property": "Bader charges", "method": {"name": "r²SCAN, with Bader's analysis of the density", "program": "our DFT code", "known_error": "In our tests on over 100 crystals, our DFT code's and VASP's mean charges of an element differed by 0.01 e in the median, and by about 0.3 e at most, in perchlorates, where our DFT code's match a calculation with all the electrons."}, "notes": ["A Bader charge is not an oxidation state: in a salt it's usually smaller, and in an alloy it also counts how the atoms share the space.", "Our own script averages the atoms' charges, and gives any maximum of the density on a bond between two like atoms of a non-metal or metalloid to those atoms.", "Electrons between the atoms, as in an electride, count as an atom's unless the density has a maximum there.", "The values leave out spin–orbit coupling.", "The remaining notes are on the crystal's structure and ground state.", "r²SCAN binds trivalent Yb too weakly, by about 0.6 eV for each Yb atom beyond its usual error, and divalent YbCl₂ by 0.4, in our tests against measurement. It also puts Yb's filled 4f levels too high, which narrows the gap of a compound of divalent Yb or closes it."], "caution": "The crystal's structure or ground state is in some doubt; see the notes after the results.", "values": {"mean_charges_e": {"Yb": 1.44, "Os": -0.46, "B": -0.49}, "mean_basin_volumes_Å3": {"Yb": 13.0, "Os": 17.8, "B": 8.6}}, "structure": {"cell": {"a": 5.813, "b": 5.234, "c": 6.31}, "sites": [["Yb", "4c", 0.0107, 0.25, 0.1625], ["Os", "4c", 0.1804, 0.25, 0.6874], ["B", "8d", 0.1349, 0.5769, 0.4618]], "relaxed_in": "r²SCAN", "starting_structure": "a calculated one from the Materials Project"}, "ground_state": {"method": "r²SCAN", "program": "our DFT code", "energy_above_hull_meV_per_atom": 0, "magnetic_order": "antiferromagnetic", "kind_of_order_is_decided_in_this_method": false}, "notes_on_the_results": {"notes": ["The remaining notes are on the crystal's structure and ground state.", "The magnetic order is undecided, since the lowest states are too close to rank with confidence. Only some starts reach its moments, and DFT often gives such a metal moments that the real one lacks, so this one's may not be real.", "Spin–orbit coupling takes the ground state's density of states at the Fermi level from 0.22 to 0.54 per eV per atom. So large a change may come from a sharp peak, and is then unreliable.", "Spin–orbit coupling takes the ground state's largest spin moment from 0.21 to 0.13 μB."]}, "run_times": {"this_property": ["Our DFT code, r²SCAN single point with Bader charges (16 atoms, 490 k-points, spin-polarised): 6.8 min on 16 vCPUs (AMD EPYC)."]}}